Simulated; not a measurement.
{"material": "amorphous SiO₂/largely crystalline HfO₂ with an oxide layer of 50% Y and 50% Zr", "family": "dipole layers between amorphous silica and largely crystalline hafnia", "design": {"dopant": "Y", "codopant": "Zr", "share": 50}, "added_cations_1e14_per_cm2": {"Y": 3.63, "Zr": 3.63}, "method": "Learned potentials made this structure. NEP89 quenched the two films, and PET-MAD relaxed them, and then, with every mass set to 25 u, melted the middle of the stack at 5000 K, held it at 3200 K for 4.5 ps, cooled it to 1400 K in 9 ps and then to 100 K, and relaxed it. r²SCAN at 500 eV (PAW, Γ point, dipole correction) then relaxed it for up to 12 steps, towards 0.12 eV/Å. Atoms tagged 0 stayed where the potentials put them, and those tagged 2 moved as one body. The undoped stacks' and crystalline oxides' values were calculated beforehand in the DFT code, with the same PAW files. A threshold shift is the vacuum step of a blank, which is the same stack with a layer of HfO₂, less this stack's.", "check_against_measurements": "This method missed its check: for six elements, differences between mean shifts were 0.32 V off, where 0.25 was allowed and predicting no change gives 0.44. That supports a large change's direction, and not its size. The other quantities are unchecked. Measured with Y alone, in other stacks: −0.14 V for 0.1 nm of its oxide, and −0.22 V for 0.7 nm (Zheng et al., IEEE Transactions on Electron Devices, 2022). No measured shift was compared for Zr.", "limits": "There is no silicon channel, gate metal or fixed charge, and the layer was put at the interface by hand. The potentials have no explicit long-range electrostatics. PET-MAD's energies favour large dipoles more than r²SCAN's do, so it probably exaggerates differences between layers. The slab's free faces can set its gap. The melt's height is fixed by an assumed volume for each oxide, which the added thickness mostly repeats.", "note": "This is one small glass. Its step scatters from glass to glass by 0.6 to 1.2 V, depending on the layer, so only the mean of many is a prediction. A state's shares are as the DFT code divides it among the atoms, and another division would give other shares.", "zero_of_the_shifts": "The blank only adds HfO₂ to HfO₂, which should shift nothing, yet its vacuum step lies 0.26 ± 0.05 V from that of the stack with no layer, for an unknown cause. So the zero of these shifts is unsure by about that much, and those from the blank were mostly more negative than the measured ones.", "threshold_shift_of_all_cells_V": {"mean": -0.286, "standard_error": 0.068, "cells": 128, "mean_from_the_stack_with_no_layer": -0.021}, "r2SCAN": {"vacuum_step_hafnia_less_silica_eV": -0.036, "slab_gap_eV": 3.859, "highest_filled_state_shares": {"Si": 0.0, "O": 0.95, "Hf": 0.05, "Y": 0.0, "Zr": 0.0}, "lowest_empty_state_shares": {"Si": 0.03, "O": 0.42, "Hf": 0.06, "Y": 0.14, "Zr": 0.35}, "threshold_shift_V": -1.357, "largest_force_left_eV_per_angstrom": 0.111, "dopants": {"Y": {"effective_coordination_number": 4.84, "oxygen_bond_angstrom": 2.285, "share_of_its_oxygens_on_Si": 0.1, "share_of_its_oxygens_on_Hf": 0.76}, "Zr": {"effective_coordination_number": 5.05, "oxygen_bond_angstrom": 2.089, "share_of_its_oxygens_on_Si": 0.21, "share_of_its_oxygens_on_Hf": 0.74}}, "Si_O_Si_bridges": 45, "oxygens_on_one_Si": 6, "O_O_bonds": 0}, "structure_from_the_learned_potentials": {"cell_angstrom": [10.5, 10.5, 29.0], "elements": "Si O O O O O O O O O Si Si O Si O O O O O Si O O Si Si Si O O Si O O O O O Si Si Si Si O O O Si O Si O O Si O Si O O O O O O O Si Si O O Si O Si Si O O Si O O O O O Si Hf Hf O Hf Hf O O O Hf O Hf O O O O O O O O O O O Hf Hf O O O O O O O O O O O Hf O O O Hf O Hf Hf O Hf O O Hf O Hf Hf O O Hf O O Hf O O Hf Hf O Hf O O O Hf O Hf O O Hf O O O Y Y Zr O O O Zr O O Y O O Zr O O Y O Zr O", "tags": "0100100000001111101000011001101000111101010101101010101100100110000111101112121222122222222111221122211212211212121112121222111221112121111212211111111111111111111111", "positions_angstrom": [[1.001, 0.464, 6.156], [0.567, 9.254, 10.183], [0.733, 9.462, 5.529], [10.414, 1.648, 5.814], [0.665, 1.06, 13.127], [9.079, 9.995, 8.493], [3.467, 5.588, 7.368], [7.79, 6.24, 5.168], [2.524, 7.428, 5.543], [0.857, 7.606, 7.481], [3.625, 1.691, 6.62], [9.263, 5.832, 5.75], [8.305, 0.669, 14.504], [4.311, 7.994, 10.274], [6.576, 1.778, 12.279], [7.347, 4.166, 11.977], [7.207, 6.702, 11.449], [1.061, 4.887, 7.717], [10.091, 9.156, 12.842], [0.24, 6.236, 8.111], [2.949, 3.075, 7.106], [9.174, 3.035, 7.847], [0.988, 7.881, 5.878], [8.136, 5.388, 11.239], [2.72, 3.799, 11.09], [4.939, 6.402, 5.22], [7.831, 2.153, 5.79], [0.275, 1.812, 11.736], [0.466, 6.296, 9.723], [4.55, 7.909, 7.3], [4.817, 1.382, 10.314], [6.599, 3.22, 7.847], [0.977, 0.293, 7.762], [2.572, 4.368, 7.98], [7.806, 2.661, 11.634], [0.066, 10.43, 9.129], [1.624, 6.515, 10.844], [7.357, 9.111, 10.357], [10.41, 6.859, 5.158], [5.064, 8.094, 11.727], [3.802, 6.824, 6.335], [7.74, 2.334, 10.046], [9.294, 2.764, 6.224], [8.2, 4.82, 9.666], [5.089, 1.95, 5.952], [6.722, 8.226, 11.535], [2.915, 3.989, 9.499], [7.906, 3.385, 8.825], [1.526, 2.795, 11.453], [3.947, 0.714, 7.853], [4.438, 1.084, 13.062], [9.305, 6.053, 7.375], [0.02, 1.139, 10.246], [6.349, 5.993, 7.33], [2.239, 5.243, 11.616], [4.951, 1.938, 11.814], [7.565, 9.588, 8.824], [6.233, 4.165, 5.393], [1.052, 7.436, 12.032], [6.339, 5.727, 5.723], [6.504, 0.295, 8.598], [4.929, 0.354, 9.067], [0.895, 9.065, 11.804], [2.498, 0.951, 5.708], [7.126, 8.416, 7.805], [6.422, 2.822, 6.26], [9.533, 4.225, 5.498], [9.44, 5.782, 12.098], [5.439, 7.076, 9.534], [4.134, 3.349, 11.773], [4.356, 9.455, 9.63], [5.906, 7.376, 8.035], [1.642, 5.054, 19.317], [8.803, 2.928, 19.698], [10.121, 1.444, 19.131], [8.789, 7.065, 23.413], [5.214, 8.895, 19.565], [1.785, 8.319, 21.829], [5.131, 4.876, 18.155], [1.788, 0.344, 22.024], [3.538, 9.731, 22.312], [5.287, 8.319, 21.831], [10.191, 10.484, 14.623], [0.041, 5.915, 23.837], [3.537, 3.108, 23.784], [8.788, 5.592, 22.027], [0.038, 8.355, 23.786], [5.286, 3.068, 21.827], [7.034, 3.107, 23.783], [7.037, 8.357, 23.788], [3.539, 0.668, 23.837], [1.298, 6.133, 17.527], [3.459, 4.468, 20.137], [5.861, 5.974, 15.966], [3.538, 4.48, 22.312], [0.038, 9.73, 22.315], [1.247, 3.622, 17.913], [8.893, 8.376, 18.591], [0.038, 3.106, 23.782], [7.037, 0.668, 23.842], [1.788, 3.07, 21.828], [8.522, 6.024, 17.45], [10.322, 4.512, 20.123], [3.538, 5.917, 23.84], [3.429, 9.684, 20.234], [8.787, 8.319, 21.831], [5.29, 0.344, 22.023], [4.757, 1.25, 17.126], [8.175, 10.493, 17.386], [5.287, 5.594, 22.024], [4.569, 9.362, 14.269], [7.037, 9.73, 22.317], [6.127, 1.334, 15.581], [1.789, 7.064, 23.411], [5.15, 3.414, 19.532], [7.55, 1.476, 19.767], [8.09, 1.798, 16.345], [8.787, 0.343, 22.028], [2.278, 9.748, 12.234], [5.288, 1.815, 23.411], [7.02, 9.48, 20.228], [8.788, 1.815, 23.412], [5.287, 7.065, 23.413], [7.036, 5.918, 23.837], [1.483, 9.235, 17.774], [2.999, 10.467, 14.051], [10.289, 1.433, 16.08], [0.038, 0.667, 23.838], [1.789, 1.816, 23.411], [0.727, 6.856, 19.859], [0.066, 9.606, 20.228], [1.766, 8.596, 19.679], [7.036, 4.481, 22.312], [6.268, 2.711, 17.656], [0.039, 4.48, 22.312], [3.116, 1.038, 15.934], [7.119, 4.293, 20.078], [3.821, 2.152, 18.647], [8.74, 10.339, 19.347], [1.79, 5.594, 22.021], [7.013, 4.621, 17.003], [3.534, 8.358, 23.783], [8.787, 3.069, 21.829], [4.552, 6.66, 17.493], [9.733, 8.692, 15.641], [5.049, 10.117, 18.052], [8.005, 6.914, 14.625], [5.819, 7.438, 14.388], [10.275, 4.779, 16.605], [9.661, 7.126, 13.672], [6.665, 9.044, 15.558], [7.845, 3.685, 15.49], [6.122, 7.661, 18.159], [6.336, 0.055, 14.099], [1.519, 9.444, 14.915], [7.077, 8.918, 12.93], [1.338, 1.453, 17.737], [2.875, 7.316, 10.185], [3.39, 7.372, 16.0], [8.07, 8.224, 16.755], [9.318, 2.447, 12.124], [3.543, 7.385, 19.081], [9.09, 6.689, 19.861], [0.385, 6.329, 15.015], [1.468, 7.83, 16.284], [8.798, 3.393, 17.721]]}, "structure_after_r2SCAN": {"cell_angstrom": [10.5, 10.5, 29.0], "elements": "Si O O O O O O O O O Si Si O Si O O O O O Si O O Si Si Si O O Si O O O O O Si Si Si Si O O O Si O Si O O Si O Si O O O O O O O Si Si O O Si O Si Si O O Si O O O O O Si Hf Hf O Hf Hf O O O Hf O Hf O O O O O O O O O O O Hf Hf O O O O O O O O O O O Hf O O O Hf O Hf Hf O Hf O O Hf O Hf Hf O O Hf O O Hf O O Hf Hf O Hf O O O Hf O Hf O O Hf O O O Y Y Zr O O O Zr O O Y O O Zr O O Y O Zr O", "tags": "0100100000001111101000011001101000111101010101101010101100100110000111101112121222122222222111221122211212211212121112121222111221112121111212211111111111111111111111", "positions_angstrom": [[1.001, 0.464, 6.156], [0.498, 9.138, 10.036], [0.733, 9.462, 5.529], [10.414, 1.648, 5.814], [0.699, 1.093, 13.139], [9.079, 9.995, 8.493], [3.467, 5.588, 7.368], [7.79, 6.24, 5.168], [2.524, 7.428, 5.543], [0.857, 7.606, 7.481], [3.625, 1.691, 6.62], [9.263, 5.832, 5.75], [8.098, 0.586, 14.299], [4.265, 7.986, 10.246], [6.504, 1.751, 12.204], [7.326, 4.116, 11.929], [7.161, 6.642, 11.356], [1.061, 4.887, 7.717], [9.917, 9.225, 12.602], [0.24, 6.236, 8.111], [2.949, 3.075, 7.106], [9.174, 3.035, 7.847], [0.988, 7.881, 5.878], [8.108, 5.341, 11.199], [2.68, 3.828, 11.087], [4.939, 6.402, 5.22], [7.831, 2.153, 5.79], [0.275, 1.788, 11.727], [0.434, 6.275, 9.719], [4.55, 7.909, 7.3], [4.773, 1.456, 10.24], [6.599, 3.22, 7.847], [0.977, 0.293, 7.762], [2.572, 4.368, 7.98], [7.78, 2.606, 11.614], [0.064, 10.401, 9.104], [1.578, 6.527, 10.848], [7.329, 9.077, 10.335], [10.41, 6.859, 5.158], [5.023, 8.023, 11.697], [3.802, 6.824, 6.335], [7.764, 2.306, 10.018], [9.294, 2.764, 6.224], [8.18, 4.811, 9.624], [5.089, 1.95, 5.952], [6.688, 8.157, 11.485], [2.905, 4.021, 9.501], [7.906, 3.385, 8.825], [1.478, 2.824, 11.415], [3.947, 0.714, 7.853], [4.311, 1.057, 12.919], [9.305, 6.053, 7.375], [0.048, 1.071, 10.257], [6.349, 5.993, 7.33], [2.21, 5.268, 11.631], [4.895, 1.968, 11.758], [7.565, 9.588, 8.824], [6.233, 4.165, 5.393], [0.992, 7.458, 12.008], [6.339, 5.727, 5.723], [6.504, 0.295, 8.598], [4.929, 0.364, 9.065], [0.765, 9.05, 11.671], [2.498, 0.951, 5.708], [7.126, 8.416, 7.805], [6.422, 2.822, 6.26], [9.533, 4.225, 5.498], [9.395, 5.763, 12.039], [5.394, 7.06, 9.51], [4.102, 3.395, 11.761], [4.376, 9.464, 9.647], [5.906, 7.376, 8.035], [1.346, 4.965, 19.046], [8.501, 2.807, 19.403], [9.808, 1.336, 18.862], [8.456, 6.932, 23.087], [4.886, 8.755, 19.26], [1.452, 8.186, 21.502], [4.839, 4.738, 17.876], [1.455, 0.211, 21.697], [3.204, 9.598, 21.986], [4.954, 8.186, 21.504], [9.984, 10.44, 14.468], [-0.292, 5.782, 23.51], [3.204, 2.975, 23.457], [8.455, 5.459, 21.701], [-0.295, 8.222, 23.459], [4.953, 2.935, 21.501], [6.701, 2.974, 23.457], [6.704, 8.224, 23.462], [3.206, 0.535, 23.511], [1.137, 5.997, 17.206], [3.151, 4.34, 19.83], [5.546, 5.814, 15.691], [3.205, 4.347, 21.986], [-0.295, 9.597, 21.989], [0.947, 3.524, 17.66], [8.566, 8.246, 18.324], [-0.295, 2.974, 23.455], [6.704, 0.535, 23.516], [1.455, 2.937, 21.501], [8.244, 5.902, 17.186], [10.007, 4.388, 19.812], [3.205, 5.784, 23.513], [3.098, 9.554, 19.903], [8.454, 8.186, 21.504], [4.957, 0.21, 21.697], [4.486, 1.144, 16.882], [7.909, 10.36, 17.099], [4.954, 5.461, 21.698], [4.304, 9.326, 14.02], [6.704, 9.597, 21.991], [5.892, 1.21, 15.374], [1.456, 6.931, 23.084], [4.854, 3.286, 19.256], [7.232, 1.364, 19.439], [7.841, 1.69, 16.131], [8.454, 0.21, 21.702], [2.129, 9.81, 11.993], [4.955, 1.682, 23.084], [6.682, 9.36, 19.901], [8.454, 1.682, 23.086], [4.954, 6.932, 23.087], [6.703, 5.785, 23.511], [1.209, 9.099, 17.452], [2.746, 10.491, 13.858], [10.055, 1.359, 15.902], [-0.295, 0.534, 23.511], [1.456, 1.684, 23.084], [0.366, 6.736, 19.501], [-0.236, 9.499, 19.898], [1.432, 8.464, 19.363], [6.703, 4.348, 21.986], [5.979, 2.598, 17.405], [-0.294, 4.347, 21.985], [2.836, 1.017, 15.703], [6.824, 4.205, 19.76], [3.522, 2.013, 18.396], [8.423, 10.211, 19.064], [1.457, 5.462, 21.694], [6.727, 4.495, 16.726], [3.201, 8.225, 23.456], [8.454, 2.936, 21.502], [4.244, 6.493, 17.227], [9.455, 8.638, 15.347], [4.732, 9.974, 17.74], [7.72, 6.824, 14.523], [5.404, 7.365, 14.226], [10.022, 4.666, 16.329], [9.347, 7.194, 13.574], [6.333, 8.939, 15.38], [7.535, 3.544, 15.213], [5.809, 7.499, 17.88], [6.112, -0.059, 13.925], [1.322, 9.339, 14.649], [7.056, 8.816, 12.877], [1.1, 1.377, 17.567], [2.831, 7.31, 10.15], [3.217, 7.274, 15.648], [7.778, 8.087, 16.494], [9.29, 2.368, 12.111], [3.203, 7.238, 18.779], [8.715, 6.509, 19.536], [0.104, 6.292, 14.796], [1.288, 7.71, 15.98], [8.517, 3.302, 17.43]]}, "run_times": ["melt and quench of 2 cells with the learned potential PET-MAD, 64 runs (166 atoms): 2,063 to 6,118 s each on 4 vCPUs (AMD EPYC, Intel Xeon).", "r²SCAN relaxation, 128 runs (166 atoms): 125 to 1,102 s each on 16 vCPUs (AMD EPYC, Intel Xeon).", "HSE06 single point, 4 runs (166 atoms): 423 to 1,475 s each on 16 vCPUs (AMD EPYC, Intel Xeon)."]}